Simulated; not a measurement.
{"formula": "Au2PtIn", "space_group": "I-4m2", "property": "plasma frequency and Fermi velocity", "method": {"name": "r²SCAN", "program": "The DFT code and BoltzTraP2 26.3.1", "known_error": "In our tests on 28 metals, its plasma frequencies missed the measured ones by 13% in the median and were mostly too high, most of all in the magnets Fe and FeSn, at 1.7 and 2.6 times the measured."}, "notes": ["BoltzTraP2 interpolated the bands from 485 irreducible k-points. The sums over the Fermi surface are at 300 K, without spin–orbit coupling. The plasma frequency is Drude's, unscreened. All electrons are taken to have one mean free path λ, which isn't calculated. Correlations that make electrons heavier are left out."], "structure": {"cell": {"a": 4.084, "c": 8.394}, "sites": [["Au", "2a", 0, 0, 0], ["Au", "2c", 0, 0.5, 0.25], ["Pt", "2b", 0, 0, 0.5], ["In", "2d", 0, 0.5, 0.75]], "relaxed_in": "r²SCAN", "starting_structure": "a calculated one from the Alexandria database"}, "values": {"plasma_frequency_eV": 6.9, "rms_fermi_velocity_1e5_m_per_s": 10.3, "resistivity_times_mean_free_path_1e-16_ohm_m2": 11.2, "lowest_plasma_frequency_eV": 6.03, "highest_plasma_frequency_eV": 8.37, "resistivity_times_mean_free_path_along_best_axis_1e-16_ohm_m2": 7.73, "resistivity_times_mean_free_path_along_worst_axis_1e-16_ohm_m2": 14.5}, "ground_state": {"method": "r²SCAN", "program": "dft", "energy_above_hull_meV_per_atom": 89, "magnetic_order": "none"}, "notes_on_the_results": {"notes": ["The plasma frequency is 6.03 eV in the ab plane and 8.37 along c, with a root mean square of 6.90. On their own k-mesh, these sums have 0.30 states per eV and atom at the Fermi level.", "The resistivity times λ is 14.5 × 10⁻¹⁶ Ω m² in the ab plane and 7.73 along c, with a harmonic mean of 11.2.", "The remaining notes are on the crystal's structure and ground state.", "The crystal's relaxation began in space group Imm2 with 4 atoms in the primitive cell, and ended within 0.03 Å of the higher symmetry of space group I-4m2."]}, "run_times": {"this_property": ["r²SCAN single point with band energies, 3 runs (4 atoms, 600 k-points): from 25 s (bands at 171 k-points) to 45 s (bands at 485 k-points) on 4 vCPUs (Intel Xeon), summing to 1.7 min.", "BoltzTraP2, band interpolation and Boltzmann transport, 2 runs (4 atoms, 3 bands): 7 s (171 irreducible k-points) and 10 s (485 irreducible k-points) on 4 vCPUs (AMD EPYC).", "Together these used 7.8 vCPU-minutes."]}}